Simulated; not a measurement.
{"formula": "La2NiRh3", "space_group": "R-3m", "property": "relaxed structure and formation energy", "method": {"name": "r²SCAN", "program": "dft", "known_error": "On alloys and other crystals with few anions or none in our tests, it missed measured formation enthalpies by 0.05 eV per atom and volumes by 1.5% on average. Its competing phases and elements may have used any of our builds. Put on one zero, their energies agreed within 0.13 meV per atom in nine of ten, but about one magnetic run in fifty ended in another state."}, "notes": ["A learned potential took the relaxation's first steps, and DFT finished it. No distortion of lower symmetry was looked for, except any that an order of spins or orbitals brings, so the crystal may be unstable against one.", "The hull is built from a list of measured and predicted phases of these elements, in the same method. Most of those were relaxed by a learned potential and then loosely by DFT, which in a few left the potential's cell as it was.", "In our tests the cohesive energies of 22 transition metals missed by 0.4 eV per atom on average, and a compound carries its elements' errors in proportion.", "The states at the Fermi level are averaged over about 0.1 eV.", "The formation energy is relative to double hcp La, ferromagnetic fcc Ni and fcc Rh.", "Our list of phases has no other structure of this formula, so none was compared."], "structure": {"cell": {"a": 5.473, "c": 12.504}, "sites": [["La", "6c", 0, 0, 0.372], ["Ni", "3a", 0, 0, 0], ["Rh", "9d", 0.5, 0, 0.5]], "relaxed_in": "r²SCAN", "before_relaxation": {"source": "a guess, made by putting other elements into another crystal's structure, and relaxing or resizing it with learned potentials", "space_group": "R-3m", "cell": {"a": 5.466, "c": 12.527}, "sites": [["La", "6c", 0, 0, 0.3721], ["Ni", "3a", 0, 0, 0], ["Rh", "9d", 0.5, 0, 0.5]]}}, "values": {"formation_energy_eV_per_atom": -0.65, "energy_above_hull_meV_per_atom": 0, "cohesive_energy_eV_per_atom": 5.46, "band_gap_eV": 0.0, "states_at_fermi_level_per_eV_per_atom": 0.52, "unenhanced_sommerfeld_coefficient_mJ_per_K2_per_mol_of_atoms": 1.22, "density_g_per_cm3": 9.91, "volume_Å3_per_atom": 18.02, "magnetic_order": "none", "dimensions_of_bonding": 3, "is_polar": false, "nearest_neighbours_Å": {"Ni–Rh": 2.62, "La–Rh": 3.01}, "neighbours": {"La": "9 Rh (3 at 3.01 and 6 at 3.17 Å), 3 Ni at 3.20 Å and 4 La (1 at 3.20 and 3 at 3.30 Å)", "Ni": "6 Rh at 2.62 Å and 6 La at 3.20 Å [icosahedron]", "Rh": "2 Ni at 2.62 Å, 4 Rh at 2.74 Å and 6 La (2 at 3.01 and 4 at 3.17 Å) [icosahedron]"}, "lowest_mixture_of_other_formulas": [{"formula": "LaRh2", "space_group": "Fd-3m", "share_of_atoms": 0.6, "formation_energy_eV_per_atom": -0.731, "structure_is_from": "the Materials Project"}, {"formula": "LaNi5", "space_group": "P6/mmm", "share_of_atoms": 0.2, "formation_energy_eV_per_atom": -0.235, "structure_is_from": "the Materials Project"}, {"formula": "LaRh", "space_group": "P6_3/mmc", "share_of_atoms": 0.2, "formation_energy_eV_per_atom": -0.812, "structure_is_from": "Alexandria"}], "energy_above_that_mixture_meV_per_atom": -2}, "notes_on_the_results": {"notes": ["The relaxed crystal is itself among the listed phases, one built by analogy with a form of Ce₂NiRh₃.", "No lower state came from starting with parallel or opposed spins."]}, "run_times": {"relaxation_and_ground_state": ["The learned potential PET-OMat, first guess at the structure, which DFT may not use (6 atoms): 7 s on 4 vCPUs (Intel Xeon).", "r²SCAN single point, 9 runs: from 6 s (6 atoms, 400 k-points, light settings) to 20 s (12 atoms, 200 k-points, spin-polarised, light settings) on 4 vCPUs (AMD EPYC), summing to 98 s.", "r²SCAN single point, 2 runs (12 atoms, spin-polarised, light settings): 15 s (200 k-points) and 15 s (216 k-points) on 16 vCPUs (AMD EPYC).", "r²SCAN relaxation (6 atoms, 7×7×7 k-mesh, 5 steps): 14 s on 4 vCPUs (AMD EPYC).", "r²SCAN relaxation (6 atoms, 1,024 k-points, 4 steps): 9 s on 16 vCPUs (AMD EPYC).", "r²SCAN single point with band energies (6 atoms, 484 k-points, bands at 247 k-points): 22 s on 4 vCPUs (AMD EPYC).", "Together these used 20 vCPU-minutes."]}}